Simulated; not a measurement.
{"material": "amorphous TiO₂", "defect": "holes trapped by the film itself, singly and as a closed-shell pair", "method": "These results are calculated by density functional theory, in the hybrid HSE06 unless a key names another functional. The film is modelled by 6 periodic cells, with no surface, which were chosen from 8 for a low energy and a wide gap. First the learned potential PET-MAD-S 1.6 quenched them from the melt at about 50 K/ps, with springs to keep hot anions from pairing. r²SCAN then aged each by keeping whichever of over 100 local disturbances lowered it, and r²SCAN+rVV10 relaxed it to zero stress. Plain r²SCAN then relaxed its atoms once more. Each site is one cell, with the deepest trap that was found in it at each charge. A pair can lie elsewhere than a single carrier, or switch several bonds, so U needn't be one trap's. Our plane-wave PAW DFT code relaxed each charge at fixed volume and spin, first in r²SCAN (500 eV) from distorted starts and from the neighbouring charges' structures, and then in HSE06 (450 eV) from the best of those, at Γ. Spin–orbit coupling and zero-point motion are left out. Charged cells have Kumagai and Oba's correction, and vertical levels that of Gake et al., both in our own code, with the film's dielectric constants from perturbation theory in r²SCAN, at Γ in one to three of its cells.", "known_error": "In our tests, mostly on vacancies, H and main-group guests in oxides and nitrides, a site's thermodynamic level in HSE06 moved by 0.05 eV in VASP at the same structures (root mean square), by 0.2 in a cell four times as large, and by 0.2 with 60% more starts, which moved a mean of six sites by 0.1. Most hardly moved, and a few by 1 eV or more. Those starts moved HSE06's vertical levels by 0.4 eV, and formation energies in both HSE06 and r²SCAN by 0.2, apart from two sites in Si₃N₄. Where we compared them, HSE06's gaps of such cells lay from about 1.5 eV under measured ones (SiO₂ and AlN) to about 1 over (Nb₂O₅), so whether a level near an edge is in a real film's gap isn't settled.", "check_against_measurements": "In HSE06, eleven vertical levels in amorphous oxides were 0.9 eV from measured absorption, photoemission and detrapping energies (root mean square), which misses our bar of 0.6, though an absorption also has the attraction that these leave out. The error in a change was 1.2 eV, against 2.1 for predicting none. HSE06's thermodynamic levels in two silicate glasses failed against redox potentials in melts: under 80% of pairs were in order, and changes were worse than predicting none. A melt compensates each charge and these cells don't, and the errors follow the defect's charge, by about 1 eV for each unit.", "definitions": "A level is the Fermi level at which two relaxed charges are equal in energy, whatever barrier lies between them. A vertical level keeps the atoms of its first charge, and has no attraction between electron and hole. Each method's edges are its own highest filled and lowest empty levels of the same cell with nothing added. They can be tail states, and they and the film's own traps can lie on the miscoordinated atoms that a fast quench leaves. U is the level at which a charge gains an electron less that at which it loses one. A carrier counts as spread if under about half of it lies in a sphere of 15 atoms' volume. So small a cell can't hold a shallow, hydrogen-like state. A state with no unpaired electron is spin-restricted. Each method has its own state of each charge, which is the lowest that it found, except that one with a spread carrier has to be 0.7 eV lower to count. Charges that weren't tried can be lower, as the film itself can trap further carriers. A bond is any contact within 0.45 Å of the covalent radii's sum that no third atom bridges at over 80°. An atom's spin or share is that in its Voronoi cell.", "charges_tried": ["+2", "+1", "0"], "site": "3 of 6", "the_host_cells_atoms_by_number_of_bonds_in_r2scan": {"O": {"2": 15, "3": 51, "4": 6}, "Ti": {"5": 11, "6": 23, "7": 2}}, "structure_before_relaxing_made_from_the_r2scan_host": {"lattice_angstrom": [[10.487, 0.106, 0.014], [0.114, 10.981, 0.241], [0.017, 0.239, 10.713]], "positions_angstrom": {"O1": [6.76, 10.45, 10.22], "O2": [5.53, 4.83, 2.28], "O3": [4.77, 5.55, 10.15], "O4": [4.25, 8.07, 8.54], "O5": [6.57, 1.28, 1.33], "O6": [2.35, 3.66, 6.35], "O7": [2.44, 10.53, 4.53], "O8": [7.01, 5.62, 9.1], "O9": [0.89, 9.74, 0.11], "O10": [2.96, 9.18, 2.09], "O11": [5.14, 6.14, 7.32], "O12": [2.54, 11.28, 7.85], "O13": [1.26, 11.02, 2.43], "O14": [10.51, 5.24, 1.99], "O15": [5.25, 8.4, 5.93], "O16": [8.03, 5.24, 6.68], "O17": [10.33, 3.77, 10.89], "O18": [1.51, 1.32, -0.18], "O19": [10.34, 4.93, 7.31], "O20": [3.52, 6.74, 1.22], "O21": [10.3, 7.32, 6.8], "O22": [0.78, 2.41, 7.95], "O23": [7.03, 9.34, 4.1], "O24": [3.74, 6.77, 4.85], "O25": [6.07, 3.58, 7.82], "O26": [4.7, 3.18, 0.64], "O27": [0.74, 2.7, 3.22], "O28": [9.84, 6.08, 9.46], "O29": [2.83, 9.12, 6.83], "O30": [0.33, 7.08, 0.6], "O31": [8.21, 10.33, 1.95], "O32": [8.21, 3.77, 2.57], "O33": [4.35, 1.87, 6.59], "O34": [9.52, 1.55, 1.7], "O35": [2.28, 6.34, 6.64], "O36": [9.49, 0.78, 10.05], "O37": [1.32, 7.17, 3.48], "O38": [3.7, 0.89, 0.93], "O39": [1.83, 5.41, 9.43], "O40": [3.73, 10.24, 10.18], "O41": [3.15, 4.97, 3.31], "O42": [10.23, 10.97, 6.58], "O43": [1.46, 1.49, 5.5], "O44": [0.58, 9.13, 5.17], "O45": [6.75, 1.93, 5.93], "O46": [3.51, 2.12, 3.72], "O47": [2.32, 4.02, 0.86], "O48": [6.95, 8.31, 8.52], "O49": [8.75, 9.08, 10.48], "O50": [0.47, 4.95, 4.96], "O51": [6.54, 6.06, 4.81], "O52": [5.69, 9.83, 1.75], "O53": [7.14, 3.56, 0.11], "O54": [5.52, 7.39, 3.0], "O55": [8.14, 7.61, 2.1], "O56": [1.34, 7.93, 8.83], "O57": [5.59, 1.83, 9.49], "O58": [9.43, 2.62, 5.8], "O59": [5.1, 4.12, 5.14], "O60": [5.49, 11.17, 4.68], "O61": [5.88, 7.73, 0.26], "O62": [5.42, 10.62, 7.65], "O63": [3.34, 3.02, 9.01], "O64": [6.24, 2.22, 3.41], "O65": [7.73, 0.83, 7.91], "O66": [9.6, 9.26, 8.29], "O67": [8.37, 7.79, 5.57], "O68": [8.86, 3.25, 8.81], "O69": [8.22, 0.63, 4.18], "O70": [10.38, 9.05, 2.5], "O71": [9.11, 6.4, 3.88], "O72": [7.87, 10.01, 6.6], "Ti73": [10.1, 7.09, 2.41], "Ti74": [6.88, 0.27, 3.06], "Ti75": [0.61, 5.41, 10.81], "Ti76": [2.98, 2.71, 10.76], "Ti77": [8.49, 1.1, 5.98], "Ti78": [5.48, 0.38, 0.22], "Ti79": [4.95, 5.67, 3.89], "Ti80": [7.42, 7.51, 3.91], "Ti81": [9.43, 6.11, 5.74], "Ti82": [3.8, 7.49, 6.71], "Ti83": [4.58, 8.16, 1.65], "Ti84": [1.9, 1.37, 3.67], "Ti85": [1.07, 6.27, 8.04], "Ti86": [3.83, 9.94, 8.34], "Ti87": [7.85, 9.9, 8.75], "Ti88": [0.51, 3.39, 6.18], "Ti89": [2.47, 10.56, 0.81], "Ti90": [1.44, 9.22, 3.44], "Ti91": [6.04, 1.59, 7.64], "Ti92": [1.59, 10.61, 6.23], "Ti93": [5.01, 2.14, 4.78], "Ti94": [0.11, 8.61, 9.93], "Ti95": [6.15, 4.94, 6.49], "Ti96": [5.8, 7.1, 9.22], "Ti97": [2.7, 2.28, 7.46], "Ti98": [3.92, 4.97, 1.14], "Ti99": [9.79, -0.08, 1.13], "Ti100": [6.17, 9.84, 5.77], "Ti101": [9.58, 9.05, 6.4], "Ti102": [9.91, 3.35, 2.09], "Ti103": [5.78, 3.96, 9.72], "Ti104": [6.61, 3.27, 1.87], "Ti105": [2.11, 5.84, 4.5], "Ti106": [8.69, 4.97, 8.52], "Ti107": [7.34, 8.94, 0.95], "Ti108": [10.29, 2.3, 9.58]}}, "gap_in_hse06_ev": 4.27, "gap_in_r2scan_ev": 3.01, "levels": [{"charges": "+2/+1", "above_valence_edge_in_hse06_ev": 1.96, "below_conduction_edge_in_hse06_ev": 2.31, "above_valence_edge_in_r2scan_ev": 1.01}, {"charges": "+1/0", "above_valence_edge_in_hse06_ev": 1.01, "below_conduction_edge_in_hse06_ev": 3.26, "above_valence_edge_in_r2scan_ev": 0.36}, {"charges": "+2/0", "above_valence_edge_in_hse06_ev": 1.49, "below_conduction_edge_in_hse06_ev": 2.78, "above_valence_edge_in_r2scan_ev": 0.68}], "vertical_levels": [{"from_charge": "+1", "to_charge": "0", "above_valence_edge_in_hse06_ev": 2.5, "below_conduction_edge_in_hse06_ev": 1.76}], "u_by_charge_in_hse06_ev": {"+1": -0.95}, "states_in_hse06": [{"charge": "+2", "unpaired_electrons": 0, "carriers": "bound", "lowest_of_the_charges_tried_at_fermi_levels": "below 1.49 eV", "correction_included_in_hse06_ev": 0.17, "new_bonds_between_anions": ["O34–O36 at 1.43 Å"], "trapped_pairs": [{"what": "two holes, in a new bond", "mainly_on": [{"atom": "O34", "bonds": "O at 1.43, Ti at 1.92, Ti at 2.19 Å"}, {"atom": "O36", "bonds": "O at 1.43, Ti at 1.96, Ti at 2.04 Å"}]}], "other_minima": [{"uncorrected_energy_over_this_in_hse06_ev": 0.48, "unpaired_electrons": 0}], "unpaired_electrons_tried_in_either_method": [0], "starts": {"HSE06": 2, "r²SCAN": 11}, "largest_force_ev_per_angstrom": 0.02, "relaxed_positions_of_atoms_that_moved_over_0.15_angstrom": {"O9": [0.76, 9.8, 0.04], "O13": [1.11, 10.89, 2.4], "O17": [10.44, 3.89, 10.76], "O27": [0.65, 2.52, 2.95], "O32": [8.27, 3.57, 2.49], "O34": [9.54, 1.43, 1.13], "O36": [9.22, 1.19, 10.54], "O40": [3.55, 10.21, 10.08], "O43": [1.34, 1.45, 5.36], "O49": [8.84, 9.36, 10.64], "Ti75": [0.72, 5.54, 10.76], "Ti99": [9.78, -0.47, 1.17], "Ti102": [9.95, 3.43, 1.93], "Ti108": [10.35, 2.46, 9.55]}}, {"charge": "+1", "unpaired_electrons": 1, "carriers": "bound", "correction_included_in_hse06_ev": 0.04, "atoms_with_most_spin": [{"atom": "O65", "spin": 0.73, "bonds": "Ti at 2.02, Ti at 2.11, Ti at 2.23 Å"}, {"atom": "O72", "spin": 0.24, "bonds": "Ti at 1.94, Ti at 2.05, Ti at 2.15, Ti at 2.27 Å"}], "other_minima": [{"uncorrected_energy_over_this_in_hse06_ev": 0.2, "unpaired_electrons": 1}], "unpaired_electrons_tried_in_either_method": [1], "starts": {"HSE06": 6, "r²SCAN": 10}, "largest_force_ev_per_angstrom": 0.007, "relaxed_positions_of_atoms_that_moved_over_0.15_angstrom": {"Ti77": [8.57, 1.13, 5.85], "Ti91": [5.9, 1.65, 7.57]}}, {"charge": "0", "unpaired_electrons": 0, "lowest_of_the_charges_tried_at_fermi_levels": "above 1.49 eV", "unpaired_electrons_tried_in_either_method": [0], "starts": {"HSE06": 2, "r²SCAN": 3}, "largest_force_ev_per_angstrom": 0.011}]}